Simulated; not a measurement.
{"formula": "CuIn3As2Se2", "space_group": "P-4m2", "property": "Bader charges", "method": {"name": "r²SCAN+rVV10, with Bader's analysis of the density", "program": "our DFT code", "known_error": "In our tests on over 100 crystals, our DFT code's and VASP's mean charges of an element differed by 0.01 e in the median, and by about 0.3 e at most, in perchlorates, where our DFT code's match a calculation with all the electrons."}, "notes": ["Sites are numbered by element in the order of the structure's list, and are given only where an element's atoms differ by 0.05 e or more.", "A Bader charge is not an oxidation state: in a salt it's usually smaller, and in an alloy it also counts how the atoms share the space.", "Our own script averages the atoms' charges, and gives any maximum of the density on a bond between two like atoms of a non-metal or metalloid to those atoms.", "Electrons between the atoms, as in an electride, count as an atom's unless the density has a maximum there.", "The remaining notes are on the crystal's structure and ground state.", "r²SCAN+rVV10 puts Cu's and Ag's filled d levels too high, so such a compound's gap is typically 0.6 to 1.1 eV too narrow, and can close."], "structure": {"cell": {"a": 4.224, "c": 11.731}, "sites": [["Cu", "1a", 0, 0, 0], ["In", "1d", 0, 0, 0.5], ["In", "2f", 0.5, 0.5, 0.2365], ["As", "2g", 0, 0.5, 0.3678], ["Se", "2g", 0, 0.5, 0.8974]], "relaxed_in": "r²SCAN+rVV10", "starting_structure": "a calculated one from the Materials Project"}, "values": {"mean_charges_e": {"Cu": 0.41, "In": 0.93, "As": -0.83, "Se": -0.76}, "charges_of_unlike_sites_e": {"In1": 0.84, "In2": 0.98}, "mean_basin_volumes_Å3": {"Cu": 15.8, "In": 22.5, "As": 32.2, "Se": 30.7}}, "ground_state": {"method": "r²SCAN+rVV10", "program": "our DFT code", "energy_above_hull_meV_per_atom": 8, "magnetic_order": "none"}, "run_times": {"this_property": ["Our DFT code, r²SCAN+rVV10 single point with Bader charges (8 atoms, 432 k-points): 37 s on 4 vCPUs (AMD EPYC)."]}}